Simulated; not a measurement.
{"series": "Capture at the levels of Co_i in monoclinic HfO₂", "what_changes": "the charge", "about": "These values are gathered from the members' own records, and the series may have further members that aren't given here. A pair of members is compared in the methods that have both. The methods disagree on it if two put it in opposite orders, each by more than any stated margin, and it's otherwise too close to tell if one is within that margin. Signs are counted likewise. A percentage is null where the mean size is within the margin. Agreement between methods doesn't show that they're right.", "quantities": [{"quantity": "the level above the valence band, in eV", "methods_and_checks": ["DFT, in supercells of 120 to 224 sites, with the screened hybrid HSE06, r²SCAN with 1/ε∞ of exact exchange (DD-r²SCAN), the middle-range hybrid HISS and plain r²SCAN. Each has its own band edges and its own curves, along the line between the two charges' minima. A small v is a vacancy. HSE06's levels passed their lab check, missing 55 measured ones, mostly in Si, Ge and GaN, by 0.13 eV on average (10% of the gap), while HISS's and r²SCAN's failed it. HSE06's differences within a host missed by 0.14 eV, nearly their own mean size, its only three in oxides were about 0.4 eV too shallow, and no gate oxide or silicon nitride was checked."], "members": [{"member": "(+3/+2)", "HSE06": 1.04, "DD-r²SCAN": 1.51, "HISS": 1.32, "r²SCAN": 0.56}, {"member": "(+2/+1)", "note": "Its own record has further notes.", "HSE06": 3.06, "DD-r²SCAN": 3.45, "HISS": 3.65, "r²SCAN": 2.35}, {"member": "(0/-1)", "note": "Its own record has further notes.", "HSE06": 5.13, "DD-r²SCAN": 5.83, "HISS": 6.03, "r²SCAN": 3.94}, {"member": "(-1/-2)", "note": "-2 is never the stable charge. Its own record has further notes. It's outside the gap in r²SCAN.", "HSE06": 5.62, "DD-r²SCAN": 6.01, "HISS": 6.28, "r²SCAN": 5.02}, {"member": "(-2/-3)", "note": "-2 is never the stable charge. Its own record has further notes.", "HSE06": 5.44, "DD-r²SCAN": 5.99, "HISS": 6.27, "r²SCAN": 4.23}], "agreement": {"margin": 0.03, "all methods": {"on_each_member's_sign": {"agree": 5, "disagree": 0}, "on_each_pair's_order": {"agree": 9, "disagree": 0}}, "DD-r²SCAN against HSE06": {"on_each_member's_sign": {"agree": 5, "disagree": 0}, "on_each_pair's_order": {"agree": 9, "disagree": 0}, "mean_absolute_difference_as_percent_of_the_mean_size": 12.3, "mean_absolute_difference_in_changes_between_members_as_percent_of_their_mean_size": 6.8}, "HISS against HSE06": {"on_each_member's_sign": {"agree": 5, "disagree": 0}, "on_each_pair's_order": {"agree": 9, "disagree": 0}, "mean_difference": 0.652, "mean_absolute_difference_as_percent_of_the_mean_size": 16.1, "mean_absolute_difference_in_changes_between_members_as_percent_of_their_mean_size": 12.8}, "r²SCAN against HSE06": {"on_each_member's_sign": {"agree": 5, "disagree": 0}, "on_each_pair's_order": {"agree": 10, "disagree": 0}, "mean_difference": -0.838, "mean_absolute_difference_as_percent_of_the_mean_size": 20.7, "mean_absolute_difference_in_changes_between_members_as_percent_of_their_mean_size": 17.8}}}, {"quantity": "the mean of the two charges' relaxation energies, in eV", "methods_and_checks": ["DFT, in supercells of 120 to 224 sites, with the screened hybrid HSE06, r²SCAN with 1/ε∞ of exact exchange (DD-r²SCAN), the middle-range hybrid HISS and plain r²SCAN. Each has its own band edges and its own curves, along the line between the two charges' minima. A small v is a vacancy. These missed their lab check: 20 in HSE06, mostly in GaN, were too large by 0.17 eV on average (53% of their mean), as an offset and not a factor, though changes within a host were good to 28%."], "members": [{"member": "(+3/+2)", "HSE06": 0.87, "DD-r²SCAN": 0.92, "HISS": 0.95, "r²SCAN": 0.77}, {"member": "(+2/+1)", "note": "Its own record has further notes.", "HSE06": 1.32, "DD-r²SCAN": 1.33, "HISS": 1.43, "r²SCAN": 1.18}, {"member": "(0/-1)", "note": "Its own record has further notes.", "HSE06": 0.95, "DD-r²SCAN": 0.92, "HISS": 1.04, "r²SCAN": 0.87}, {"member": "(-1/-2)", "note": "-2 is never the stable charge. Its own record has further notes. HSE06's, DD-r²SCAN's, HISS's and r²SCAN's rest on an extended curve.", "HISS": 2.11}, {"member": "(-2/-3)", "note": "-2 is never the stable charge. Its own record has further notes.", "HSE06": 0.86, "DD-r²SCAN": 0.86, "HISS": 0.89, "r²SCAN": 0.83}]}, {"quantity": "the classical barrier to capturing an electron, in eV, where the level is in the gap and the curves give one under 2.5", "methods_and_checks": ["DFT, in supercells of 120 to 224 sites, with the screened hybrid HSE06, r²SCAN with 1/ε∞ of exact exchange (DD-r²SCAN), the middle-range hybrid HISS and plain r²SCAN. Each has its own band edges and its own curves, along the line between the two charges' minima. A small v is a vacancy. These missed their lab check: half of 16 in HSE06 were 0.12 to 2.3 eV where the measured activation energy is under 0.09, so a high one doesn't show that the real capture is slow."], "members": [{"member": "(+3/+2)", "note": "HSE06's is over 2.5."}, {"member": "(+2/+1)", "note": "Its own record has further notes. r²SCAN's rests on an extended curve."}, {"member": "(0/-1)", "note": "Its own record has further notes.", "HSE06": 0.04, "DD-r²SCAN": 0.01, "HISS": 0.06, "r²SCAN": 0.01}, {"member": "(-1/-2)", "note": "-2 is never the stable charge. Its own record has further notes. HSE06's is 0.5 to 0.8, by where the extension begins. DD-r²SCAN's rests on an extended curve."}, {"member": "(-2/-3)", "note": "-2 is never the stable charge. Its own record has further notes.", "DD-r²SCAN": 0.02, "r²SCAN": 0.07}]}, {"quantity": "the classical barrier to capturing a hole, in eV, where the level is in the gap and the curves give one under 2.5", "methods_and_checks": ["DFT, in supercells of 120 to 224 sites, with the screened hybrid HSE06, r²SCAN with 1/ε∞ of exact exchange (DD-r²SCAN), the middle-range hybrid HISS and plain r²SCAN. Each has its own band edges and its own curves, along the line between the two charges' minima. A small v is a vacancy. These missed their lab check: half of 16 in HSE06 were 0.12 to 2.3 eV where the measured activation energy is under 0.09, so a high one doesn't show that the real capture is slow."], "members": [{"member": "(+3/+2)", "HSE06": 0.01, "HISS": 0.04, "r²SCAN": 0.01}, {"member": "(+2/+1)", "note": "Its own record has further notes."}, {"member": "(0/-1)", "note": "Its own record has further notes. HSE06's is over 2.5."}, {"member": "(-1/-2)", "note": "-2 is never the stable charge. Its own record has further notes. HSE06's is not found, as the level stops moving."}, {"member": "(-2/-3)", "note": "-2 is never the stable charge. Its own record has further notes. HSE06's is over 2.5."}]}]}